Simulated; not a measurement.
{"formula": "Ca3Cr2O8", "space_group": "C2", "property": "relaxed structure and formation energy", "method": {"name": "r²SCAN+U (U = 1 eV on Cr)", "program": "dft", "known_error": "On oxides and halides with a U in our tests, it missed measured formation enthalpies by 0.03 eV per atom and volumes by 1% on average. Its competing phases and elements may have used any of our builds. Put on one zero, their energies agreed within 0.13 meV per atom in nine of ten, but about one magnetic run in fifty ended in another state."}, "notes": ["A learned potential took the relaxation's first steps, and DFT finished it. No distortion of lower symmetry was looked for, except any that an order of spins or orbitals brings, so the crystal may be unstable against one.", "The hull is built from a list of measured and predicted phases of these elements, in the same method. Most of those were relaxed by a learned potential and then loosely by DFT, which in a few left the potential's cell as it was.", "The energies of the metals with a U, and of O₂, F₂ and Cl₂, each have a shift that is fitted to measured formation enthalpies.", "A label such as Ca1 counts that element's sites, in the structure's order.", "The formation energy is relative to fcc Ca, Cr's fitted energy and O₂'s fitted energy.", "r²SCAN+U can choose the wrong magnetic order, or give one to a crystal that really has none.", "With a U, an order of the d orbitals can distort a crystal far more than it really does."], "caution": "Some of these results are doubtful; see the notes after them.", "structure": {"cell": {"a": 9.536, "b": 5.368, "c": 7.102, "beta": 116.85}, "sites": [["Ca", "2a", 0, 0, 0], ["Ca", "4c", 0.1988, 0.0576, 0.5973], ["Cr", "4c", 0.0971, 0.5557, 0.7893], ["O", "4c", 0.0063, 0.2774, 0.7061], ["O", "4c", 0.0418, 0.7818, 0.321], ["O", "4c", 0.1734, 0.6197, 0.0471], ["O", "4c", 0.2401, 0.5942, 0.7087]], "relaxed_in": "r²SCAN+U (U = 1 eV on Cr)", "before_relaxation": {"source": "a guess, made by putting other elements into another crystal's structure, and relaxing or resizing it with learned potentials", "space_group": "R-3m", "cell": {"a": 5.472, "c": 18.917}, "sites": [["Ca", "3a", 0, 0, 0], ["Ca", "6c", 0, 0, 0.198], ["Cr", "6c", 0, 0, 0.4043], ["O", "6c", 0, 0, 0.3158], ["O", "18h", 0.164, 0.836, 0.1012]]}}, "values": {"formation_energy_eV_per_atom": -2.62, "energy_above_hull_meV_per_atom": 52, "band_gap_eV": 0.52, "gap_is_direct": false, "least_direct_gap_eV": 0.59, "density_g_per_cm3": 3.61, "volume_Å3_per_atom": 12.47, "magnetic_order": "ferromagnetic", "kind_of_order_is_decided_in_this_method": true, "net_moment_μB_per_formula_unit": 2.0, "dimensions_of_bonding": 3, "is_polar": true, "nearest_neighbours_Å": {"Cr–O": 1.67, "Ca–O": 2.28}, "neighbours": {"Ca1": "8 O at 2.43 to 2.59 Å", "Ca2": "10 O (7 at 2.28 to 2.59 and 3 at 2.97 to 3.07 Å)", "Cr": "4 O at 1.67 to 1.71 Å [CrO₄ tetrahedron, angles 103 to 118°]", "O1, O2 and O4": "1 Cr at 1.69 to 1.71 Å and 4 Ca (3 at 2.37 to 2.59 and 1 at 2.97 to 3.07 Å)", "O3": "1 Cr at 1.67 Å and 2 Ca at 2.28 and 2.55 Å"}, "shortest_distances_of_other_pairs_Å": {"Ca–Cr": 3.17, "Ca–Ca": 3.36, "Cr–Cr": 3.67}, "lowest_mixture_of_other_formulas": [{"formula": "CaCrO4", "space_group": "I4_1/amd", "share_of_atoms": 0.615, "formation_energy_eV_per_atom": -2.456, "structure_is_from": "the Materials Project"}, {"formula": "CaO", "space_group": "Fm-3m", "share_of_atoms": 0.205, "formation_energy_eV_per_atom": -3.293, "structure_is_from": "the Materials Project"}, {"formula": "CaCr2O4", "space_group": "Pnma", "share_of_atoms": 0.179, "formation_energy_eV_per_atom": -2.708, "structure_is_from": "the Materials Project"}], "energy_above_that_mixture_meV_per_atom": 52}, "notes_on_the_results": {"notes": ["The crystal's relaxation began in space group R-3m with 13 atoms in the primitive cell, and didn't keep that symmetry.", "Through its 8 O, Ca1 shares faces with 4 Ca, edges with 4 Ca and 2 Cr, and corners with 4 Cr. Through its 10 O, Ca2 shares faces with 5 Ca, edges with 2 Ca and 3 Cr, and corners with 6 Ca and 4 Cr. Through its 4 O, Cr shares edges with 4 Ca, and corners with 6 Ca.", "No other structure of this formula was found to lie lower.", "Occupations of the d shells' natural orbitals, out of 1 for each spin, with U = 1 eV on Cr: Cr, majority 0.96, 0.44 × 2, 0.40, 0.39 and minority 0.39, 0.37, 0.36, 0.33, 0.26.", "The electrons with a U may settle in several states, and this is the lowest that a search found in this cell. The orbitals with a U have less symmetry than the starting structure, and the atoms were free to follow.", "The band gap is indirect, from the zone-boundary point k = (0.5, 0.5, 0) to a point near k = (0.26, 0, −0.46). Both edges of the gap belong to the majority spin. The least direct gap within one spin lies at a point near k = (0.6, 0.35, −0.47). Here k is in the reciprocal axes of the conventional cell.", "In our tests on oxides of tetravalent or pentavalent Cr, so narrow a gap in r²SCAN with a U was typically a quarter of HSE06's. So it may be several times too narrow, though the only one that we could set against measurement was too wide."]}, "run_times": {"relaxation_and_ground_state": ["The learned potential PET-OMat, first guess at the structure, which DFT may not use (13 atoms): 13 s on 4 vCPUs (AMD EPYC).", "r²SCAN+U single point, 12 runs (13 atoms): from 10 s (108 k-points, light settings) to 31 s (4×4×4 k-mesh, spin-polarised) on 4 vCPUs (AMD EPYC), summing to 4.1 min.", "r²SCAN+U single point, 15 runs (spin-polarised): from 14 s (13 atoms, 192 k-points, light settings) to 2.3 min (52 atoms, 48 k-points, light settings) on 16 vCPUs (AMD EPYC), summing to 8.2 min.", "r²SCAN+U search for the lowest filling of the orbitals, 3 runs (13 atoms, spin-polarised, light settings): from 12 s (18 k-points) to 2.1 min (16 k-points) on 4 vCPUs (AMD EPYC), summing to 3.9 min.", "r²SCAN+U relaxation, 2 runs (13 atoms, 128 k-points, spin-polarised): 39 s (7 steps) and 57 s (13 steps) on 16 vCPUs (AMD EPYC).", "r²SCAN+U single point with band energies, 2 runs (13 atoms, 240 k-points, spin-polarised): 25 s (bands at 48 k-points) and 46 s (bands at 228 k-points) on 16 vCPUs (AMD EPYC).", "Together these used 3.5 vCPU-hours."]}}